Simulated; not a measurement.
{"formula": "C8H6Cl2HgN4", "space_group": "P2/c", "property": "band gap", "method": {"name": "HSE06, without phonons or spin–orbit coupling, but for the values that name the coupling", "program": "dft", "known_error": "In our tests on 150 semiconductors to which it gave 1 to 4 eV, HSE06 missed the measured gap by 0.3 eV on average, and was up to about 1 eV too narrow in ionic ones."}, "notes": ["HSE06's band edges were sought on its k-mesh, at points where the ground state's bands lie at or near their edges, and where its own levels pointed to a narrower gap. So a place that symmetry doesn't fix is usually taken from those bands, and is only rough.", "The change that spin–orbit coupling makes to the gap is from HSE06 made self-consistent with it.", "Coordinates of k are in the reciprocal axes of the conventional cell."], "structure": {"cell": {"a": 10.122, "b": 3.717, "c": 12.96, "beta": 90.19}, "sites": [["Hg", "2e", 0, 0.1091, 0.25], ["C", "4g", 0.241, 0.1007, 0.5801], ["C", "4g", 0.3197, 0.0244, 0.242], ["C", "4g", 0.4446, 0.0948, 0.7136], ["C", "4g", 0.4577, 0.2165, 0.6121], ["N", "4g", 0.2193, 0.0212, 0.1753], ["N", "4g", 0.357, 0.2194, 0.5455], ["H", "4g", 0.1576, 0.1058, 0.5275], ["H", "4g", 0.2993, 0.1266, 0.319], ["H", "4g", 0.4484, 0.3206, 0.9158], ["Cl", "4g", 0.0911, 0.4077, 0.8785]], "relaxed_in": "r²SCAN+rVV10", "starting_structure": "a measured one from the Crystallography Open Database"}, "values": {"band_gap_eV": 3.73, "gap_type": "indirect", "valence_top_at": "zone-boundary point k = (0.5, 0, 0)", "conduction_bottom_at": "zone-boundary point k = (0.5, 0.5, 0)", "least_direct_gap_eV": 3.92, "least_direct_gap_at": "near k = (0.33, 0.5, −0.08)", "band_gap_with_spin_orbit_eV": 3.7, "least_direct_gap_with_spin_orbit_eV": 3.88}, "ground_state": {"method": "r²SCAN+rVV10", "program": "dft", "energy_above_hull_meV_per_atom": 270, "band_gap_eV": 2.75, "band_gap_with_spin_orbit_eV": 2.71, "magnetic_order": "none"}, "notes_on_the_results": {"notes": ["The remaining notes are on the crystal's structure and ground state.", "The crystal's relaxation began in space group P-1 with 42 atoms in the primitive cell, and ended within 0.03 Å of the higher symmetry of space group P2/c."]}, "run_times": {"this_property": ["HSE06 single point with band energies (42 atoms, 24 k-points, bands at 6 k-points): 35 s on 32 vCPUs (AMD EPYC).", "HSE06 single point with band energies (42 atoms, 10 k-points, bands at 3 k-points): 39 s on 16 vCPUs (AMD EPYC).", "HSE06+SOC single point with band energies (42 atoms, 10 k-points, bands at 3 k-points): 2.1 min on 32 vCPUs (AMD EPYC).", "Together these used 97 vCPU-minutes."]}}